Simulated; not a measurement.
{"step": "CH2CHC* → CHCHC* + H*", "face": "NiSi(010)", "about": "Part of a network of reactions for the thermal atomic layer deposition of NiSi on itself. The slab was cut from the crystal at rev-vdW-DF2's lattice (a = 5.156, b = 3.364, c = 5.600 Å), and is 6.7 Å thick, with its lowest 40% of atoms held and Ni and Si outermost. In rev-vdW-DF2 its surface energy is 16% above that of the lowest face that was tried, (111), at chemical potentials midway between those of the film's equilibria with its two neighbouring solids. In rev-vdW-DF2's tests of this slab with Cl, CO and an adatom, a finer k-mesh than the energies' moved an energy of adsorption by up to 0.01 eV (0.9%), a wider cell (where the site was the same) by 0.05 eV (3.9%), and more held layers by 0.03 eV (2.3%), where the percentages are of those energies' mean size. Large adsorbates in the wide cell also shift the top atoms sideways, by up to 0.5 Å, which those tests don't cover. ", "method": "Plane-wave PAW DFT in our DFT code. rev-vdW-DF2 made the structures and vibrations, from starts that learned potentials proposed, and r²SCAN+rVV10, optB88-vdW and RPBE are single points on those structures. optB88-vdW is close kin to rev-vdW-DF2, so their agreement shows little, and RPBE has no dispersion, so it binds large fragments too weakly. A star marks what is adsorbed. Each fragment is alone in its cell on a clean face, where a film that grows is crowded and rough. Energies are electronic, with no zero-point energy unless they say so. The slab is Ni40Si40, with its lowest 32 atoms held, in a cell of 1.16 nm² by 22.5 Å, with a dipole correction. Its k-mesh is 2×2 shifted for structures and 3×3 shifted for energies, which are extrapolated from a Gaussian smearing of 0.2 eV. Each energy had a search for lower electronic states. rev-vdW-DF2's also tested for a magnet, and the other methods have spin only where it found one. Wavenumbers are with the slab held still, so by the reduced mass the stretch of a bond to one of its atoms is too low, by up to about half where that atom is much the lighter. Reactants and products are each at their lowest found, and apart, from runs that aren't among those timed here. Atoms count as bonded within 1.22 times the sum of their covalent radii plus 0.1 Å, and hollows of different stacking aren't told apart.", "search": "The learned potential PET-MAD began 18 scans and 40 guesses with the bonds half made, and refined the lowest, which it also tried at 24 other places. Another learned potential climbed from 32 copies of the lowest tops. DFT tried 2 of the lowest paths, and a lower one may exist. Moves between sites and conformers are taken to be faster than the step. One calculator jumped between all these structures, which is the likely cause of any warning on its trajectory's energy.", "known_errors": ["Against 15 barriers of small molecules on Ru, Rh, Ir and NiAl, derived from measurements (three are those of functionals that match molecular beams, one of them RPBE), the mean absolute error was 0.41 eV (46% of the mean size) in rev-vdW-DF2, 0.50 (55%) in r²SCAN+rVV10, 0.35 (39%) in optB88-vdW and 0.16 (18%) in RPBE. On average rev-vdW-DF2 put the 7 from the gas 0.56 eV (77%) too low, the 5 splittings on the surface 0.29 eV (31%) too low and the 3 recombinations 0.28 eV (22%) too high. In rev-vdW-DF2, 29 differences between them of over 0.2 eV (0.87 on average) were 58% off, and 86% had the right sign. So rev-vdW-DF2 missed our pass mark (0.2 eV and 25%, with differences under 50% off and 85% right in sign). RPBE met it. Trends between faces are barely tested. No measured case had a halogen, a precursor or a large ligand, or was on Mo or a silicide.", "A random 162 steps were searched again on PET-MAD alone, about three times as hard and from another seed. In rev-vdW-DF2 its top was over 0.1 eV lower (about 14% of a typical barrier) in 24, and that much higher in 11. Only 10 of the lower ones were converged saddles that lead to the products, and those were at most 0.5 eV lower.", "As a test of the program alone, VASP made r²SCAN+rVV10 single points on the same structures for 1099 steps of smaller fragments without spin. Its barriers differed from our DFT code's by a mean 0.004 eV (0.6% of their mean size), and by at most 0.03."], "outcome": "The top is a saddle that was converged on DFT's forces, with a negative curvature along its mode. DFT relaxations from its two sides gave the structures before and after it. Those could stop at 0.05 eV/Å, so either may be a shelf and no true minimum.", "top_above_the_reactants_eV": {"rev-vdW-DF2": 1.29, "r²SCAN+rVV10": 1.35, "optB88-vdW": 1.36, "RPBE": 1.43, "range": "0.14 eV, 10% of their mean size (0.07 eV without RPBE)"}, "reaction_energy_eV": {"rev-vdW-DF2": 0.17, "r²SCAN+rVV10": 0.08, "optB88-vdW": 0.18, "RPBE": 0.26, "range": "0.18 eV, 104% of their mean size (0.10 eV without RPBE)", "signs": "agree"}, "rates": {"about": "By transition-state theory, at kT/h over the highest in free energy of the top and the two sides, with no tunnelling, diffusion or count of equivalent paths. Where two fragments meet, a constant is per site, and is to be multiplied by both coverages. The adsorbate's atoms vibrate harmonically on a rigid slab, with imaginary modes and those under 50 cm⁻¹ raised to that, which understates the entropy of what is loosely bound.", "°C": [200, 300, 400], "forward": {"rev-vdW-DF2_zero_point_change_to_the_top_eV": -0.15, "rev-vdW-DF2_prefactor_over_the_top_at_300_°C_per_s": "7.3e+12", "log10_rate_constant_per_s": {"rev-vdW-DF2": [0.7, 2.9, 4.4], "r²SCAN+rVV10": [0.1, 2.4, 4.0], "optB88-vdW": [-0.1, 2.2, 3.9], "RPBE": [-0.8, 1.6, 3.4], "range": [1.5, 1.3, 1.0], "range_without_RPBE": [0.8, 0.7, 0.5]}}, "backward": {"rev-vdW-DF2_zero_point_change_to_the_top_eV": -0.04, "rev-vdW-DF2_prefactor_over_the_top_at_300_°C_per_s": "8.6e+12", "log10_rate_constant_per_s": {"rev-vdW-DF2": [1.4, 3.4, 4.9], "r²SCAN+rVV10": [-0.1, 2.2, 3.9], "optB88-vdW": [0.7, 2.9, 4.4], "RPBE": [0.9, 3.1, 4.6], "range": [1.5, 1.2, 1.0], "range_without_RPBE": [1.5, 1.2, 1.0]}}}, "in_rev-vdW-DF2": {"apart": {"CH2CHC*": "C to 1 Ni and 2 Si; C to 1 Ni; C to 1 Si", "CHCHC*": "C to 1 Ni and 2 Si; C to 1 Ni; C to 1 Ni and 1 Si", "H*": "H to 1 Si"}, "along_the_path": {"before": {"eV_against_the_top_on_the_structures_mesh": -1.3, "parting_C4–H6_Å": 1.1, "bonded": "C to 1 Ni and 2 Si; C to 1 Ni; C to 1 Si"}, "top": {"eV_against_the_top_on_the_structures_mesh": 0.0, "parting_C4–H6_Å": 1.73, "bonded": "C to 1 Ni and 2 Si; C to 1 Ni; C to 1 Ni and 1 Si; H to 1 Ni"}, "after": {"eV_against_the_top_on_the_structures_mesh": -0.76, "parting_C4–H6_Å": 2.63, "bonded": "C to 1 Ni and 2 Si; C to 1 Ni; C to 1 Ni and 1 Si; H to 2 Ni"}}, "at_the_top": {"bonds_to_the_slab_Å": {"C1–Si(s)": [1.9, 1.91], "C1–Ni(s)": [2.15], "C2–Ni(s)": [2.1], "C4–Si(s)": [1.91], "C4–Ni(s)": [2.1], "H6–Ni(s)": [1.52]}, "own_bonds_Å": {"C1–C2": 1.43, "C2–H3": 1.1, "C2–C4": 1.49, "C4–H5": 1.1}, "bader_charge_e": -2.15, "bader_charges_e": {"C1": -1.36, "C2": -0.09, "H3": 0.05, "C4": -0.72, "H5": 0.06, "H6": -0.09}, "work_function_eV": {"clean": 5.01, "with_it": 4.63}, "d_band_centre_of_the_bonded_atoms_when_clean_eV": -1.77, "largest_move_of_a_slab_atom_Å": 0.21, "wavenumbers_cm-1": "835i 289 307 350 404 452 508 581 704 770 935 1002 1143 1184 1309 1793 2985 3014", "structure_Å": "C1 0.00 0.00 0.84; C2 0.97 0.78 1.54; H3 1.57 0.30 2.32; C4 1.07 2.27 1.51; H5 1.07 2.76 2.49; H6 2.74 2.70 1.61; Si(s) 0.39 -1.74 0.15; Si(s) -1.49 0.79 -0.05; Ni(s) 1.90 -0.01 -0.17; Si(s) 0.45 3.31 0.04; Ni(s) 2.63 2.47 0.12"}}, "run_times": ["a search for a fragment's poses with the learned potential PET-MAD (86 atoms): 348 s on 16 vCPUs (AMD EPYC).", "a search for a step's saddles with the learned potential PET-MAD (86 atoms): 1,466 s on 16 vCPUs (Intel Xeon).", "rev-vdW-DF2 search for a saddle and its ends in our DFT code, with the learned potential PET-MAD choosing the steps (86 atoms): 1,244 s on 16 vCPUs (AMD EPYC).", "rev-vdW-DF2 relaxation of a slab in our DFT code (80 atoms): 40 s on 16 vCPUs (Intel Xeon).", "rev-vdW-DF2 single point on a slab in our DFT code, with a search for lower electronic states, 3 runs (80 to 86 atoms): 25 to 439 s each on 16 vCPUs (AMD EPYC, Intel Xeon).", "r²SCAN+rVV10 single point on a slab in our DFT code, with a search for lower electronic states, 2 runs (80 to 86 atoms): 192 to 243 s each on 16 vCPUs (Intel Xeon).", "optB88-vdW single point on a slab in our DFT code, with a search for lower electronic states, 2 runs (80 to 86 atoms): 48 to 127 s each on 16 vCPUs (Intel Xeon).", "RPBE single point on a slab in our DFT code, with a search for lower electronic states, 2 runs (80 to 86 atoms): 28 to 35 s each on 16 vCPUs (AMD EPYC).", "searches for saddles and their ends with a learned potential, and not DFT (86 atoms): 26 s on one shared H100.", "rev-vdW-DF2 force constants of an adsorbate by finite differences in our DFT code (86 atoms): 574 s on 16 vCPUs (Intel Xeon)."]}